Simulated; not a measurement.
{"formula": "MgAl2O4", "space_group": "Fd-3m", "property": "a dopant's or impurity's charge states, levels and formation energy", "of": {"defect": "V on Al's site"}, "series": ["Guests on Al's site in MgAl2O4 (Fd-3m)", "V on Al's site in different crystals"], "results": {"r²SCAN": {"method": {"name": "r²SCAN supercell at one k-point, searched from several starting structures in PBEsol, corrected for its size, and set against HSE06's band edges, with the energies of the states that are stable or nearly so from a larger supercell of 182 atoms", "program": "VASP 6.6.1 for the supercells and the alignment of the band edges, and our DFT code for the host's permittivities, gap in HSE06 and competing phases, with our own scripts for the search, the relaxations and the size correction", "known_error": "As it's run here, against 45 measured levels of 3d metals on a site (19 in Si or Ge), this method was 0.21 eV off on average, or 17% of the gap (101% at worst), and mostly too high, where guessing mid-gap is 24% off. Any that it didn't find in the gap (8) count as at its edge. That missed our pass mark, since it often mistook the change from one guest to another. As it's run here, 30 levels of 3d metals were 0.19 eV from measured ones on average, or 22% of their mean depth, and mostly too high. Any that it didn't find in the gap (1) count as at its edge. The tests of the method as it's run here weren't blind: the calculation, and our rules for which values count, were refined after results on those cases had been seen, though nothing was fitted to them. With earlier builds and no larger supercell, a blind test passed our mark on 28 levels of Ti to Cu, nearly all in tetrahedral semiconductors, whose depths were 0.18 eV from measured ones on average (21% of the mean depth), though both in gaps of over 3.5 eV were 0.8 eV too high. Formation energies were checked only for 8 interstitial 3d metals in Si, and were 0.43 eV (16%) from measured ones on average, and mostly too low.", "formation_energies": "They are VASP's, all lowered by 0.17 eV, which is our DFT code's difference from it on single points at a charge of 0, each with its own elements. That is because VASP's PAW files here are lighter. At a charge of +2 the shifted energy still lies about 0.12 eV above our DFT code's."}, "values": {"host_band_gap_in_HSE06_eV": 7.18, "stable_charges": [2, 1, 0, -1], "transition_levels": [{"charges": "+2/+1", "above_valence_band_eV": 1.6, "below_conduction_band_eV": 5.58}, {"charges": "+1/0", "above_valence_band_eV": 3.07, "below_conduction_band_eV": 4.11}, {"charges": "0/-1", "above_valence_band_eV": 5.13, "below_conduction_band_eV": 2.05}], "formation_energy_with_fermi_level_at_valence_band_top_eV": {"+2": -4.37, "+1": -2.77, "0": 0.3, "-1": 5.43}, "formation_energy_with_fermi_level_in_mid_gap_eV": 0.3, "growth_for_these_energies": {"favours_the_defect": "most", "chemical_potentials_from_elements_at_0_K_eV": {"V": -2.66, "Al": -4.32}, "in_equilibrium_with": ["solid MgV₂O₄ from the Materials Project"]}, "unpaired_electrons": {"+2": 0, "+1": 1, "0": 2, "-1": 3}, "capture_of_a_carrier": {"charge_before": 1, "captures": "electron", "zero_phonon_line_eV": 4.11, "relaxation_energy_eV": 1.13, "mean_phonon_energy_meV": 88, "huang_rhys_factor": 12.8, "classical_barrier_to_nonradiative_capture_eV": 1.98, "emission_peak_if_radiative_eV": 2.99, "emission_width_at_300_K_eV": 0.77}}, "bader_charges": {"method": "Bader's partition of r²SCAN's density in our DFT code, on VASP's structures and spins, in units of e. They are usually much smaller than formal charges.", "by_the_cell's_charge": {"+2": {"guest": 2.41, "atom_that_it_replaces": 2.59, "nearest_neighbours": [{"element": "O", "count": 6, "mean_charge": -1.45, "in_the_perfect_crystal": -1.73}]}, "+1": {"guest": 2.22, "atom_that_it_replaces": 2.59, "nearest_neighbours": [{"element": "O", "count": 6, "mean_charge": -1.54, "in_the_perfect_crystal": -1.73}]}, "0": {"guest": 1.91, "atom_that_it_replaces": 2.59, "nearest_neighbours": [{"element": "O", "count": 6, "mean_charge": -1.62, "in_the_perfect_crystal": -1.73}]}, "−1": {"guest": 1.44, "atom_that_it_replaces": 2.59, "nearest_neighbours": [{"element": "O", "count": 6, "mean_charge": -1.68, "in_the_perfect_crystal": -1.73}]}}}, "second_code": {"method": "Our DFT code repeated the stable states in r²SCAN as single points on VASP's structures and spins, with its own PAW files and its own energies of the elements. It then searched each for a lower electronic state, with the spin free and the atoms held. The structures, the band edges, any change in a larger supercell and any hydrogen-like estimate are taken from the first calculation, so those aren't checked.", "levels_above_valence_band": {"(+2/+1)": {"VASP_eV": 1.6, "dft_eV": 1.65, "difference_as_percent_of_the_gap": 0.6}, "(+1/0)": {"VASP_eV": 3.07, "dft_eV": 3.14, "difference_as_percent_of_the_gap": 1.0}, "(0/−1)": {"VASP_eV": 5.13, "dft_eV": 5.19, "difference_as_percent_of_the_gap": 0.8}}, "formation_energy_from_the_elements_in_mid_gap": {"VASP_eV": 2.13, "dft_eV": 1.96, "difference_as_percent": -8.0}, "search_by_charge": {"+2": "It found no state more than 0.05 eV lower.", "+1": "It found no state more than 0.05 eV lower.", "0": "It found no state more than 0.05 eV lower.", "−1": "It found no state more than 0.05 eV lower."}}, "g0w0": {"method": "Our DFT code ran G₀W₀ from r²SCAN, without spin–orbit coupling, on the host's own cell, with a k-mesh of 3×3×3, and on the defect's closed shells, with the supercell's 84 sites and one k-point. A closed shell's quasiparticle gives the level with the atoms held, and our own code corrects that for the cell's size, taking its charge as a point. VASP's energy of the relaxation that follows is added where an electron leaves, and subtracted where one arrives. A level that takes several electrons at once is the mean of its steps. These levels weren't converged in the cell's size or checked against measurements, and a d or f level can depend strongly on the functional from which G₀W₀ starts.", "host's_gap_eV": 8.76, "levels": {"(+2/+1)": {"r²SCAN's_level_as_percent_of_HSE06's_gap": 22, "G₀W₀'s_level_above_its_valence_band_eV": 2.01, "as_percent_of_its_gap": 23, "steps": [{"from_charge": 2, "to_charge": 1, "G₀W₀'s_level_with_the_atoms_held_eV": 2.94, "r²SCAN's_relaxation_energy_eV": 1.01, "change_in_a_larger_supercell_eV": 0.08}]}}}}, "HSE06": {"method": {"name": "HSE06 supercell at one k-point, with the atoms relaxed from where r²SCAN left them after a search in PBEsol, and corrected for its size, with r²SCAN's changes of energy in a larger supercell of 182 atoms", "program": "Our DFT code, after the semilocal runs in VASP 6.6.1, with our own scripts for the search, the relaxations and the size correction", "known_error": "As it's run here, against 45 measured levels of 3d metals on a site (19 in Si or Ge), this method was 0.18 eV off on average, or 16% of the gap (101% at worst), where guessing mid-gap is 24% off. Any that it didn't find in the gap (7) count as at its edge. That missed our pass mark, since it often mistook the change from one guest to another. As it's run here, 30 levels of 3d metals were 0.18 eV from measured ones on average, or 21% of their mean depth. Any that it didn't find in the gap (5) count as at its edge. The tests of the method as it's run here weren't blind: the calculation, and our rules for which values count, were refined after results on those cases had been seen, though nothing was fitted to them."}, "values": {"host_band_gap_eV": 7.18, "stable_charges": [2, 1, 0, -1], "transition_levels": [{"charges": "+2/+1", "above_valence_band_eV": 1.0, "below_conduction_band_eV": 6.18}, {"charges": "+1/0", "above_valence_band_eV": 2.73, "below_conduction_band_eV": 4.45}, {"charges": "0/-1", "above_valence_band_eV": 5.07, "below_conduction_band_eV": 2.11}]}}, "DD-RSH-CAM": {"method": {"name": "DD-RSH-CAM supercell at one k-point, with the atoms relaxed from where r²SCAN left them after a search in PBEsol, and corrected for its size, with r²SCAN's changes of energy in a larger supercell of 182 atoms", "program": "Our DFT code, after the semilocal runs in VASP 6.6.1, with our own scripts for the search, the relaxations and the size correction", "known_error": "As it's run here, against 42 measured levels of 3d metals on a site (19 in Si or Ge), this method was 0.23 eV off on average, or 19% of the gap (89% at worst), where guessing mid-gap is 24% off. Any that it didn't find in the gap (7) count as at its edge. That missed our pass mark, since it often mistook the change from one guest to another. It gave no value for 3 more. As it's run here, 27 levels of 3d metals were 0.44 eV from measured ones on average, or 51% of their mean depth. We count that as a miss. Any that it didn't find in the gap (7) count as at its edge. It gave no value for 3 more, which may be the harder ones. The tests of the method as it's run here weren't blind: the calculation, and our rules for which values count, were refined after results on those cases had been seen, though nothing was fitted to them."}, "values": {"host_band_gap_eV": 9.23, "stable_charges": [2, 1, 0, -1], "transition_levels": [{"charges": "+2/+1", "above_valence_band_eV": 1.44, "below_conduction_band_eV": 7.79}, {"charges": "+1/0", "above_valence_band_eV": 3.45, "below_conduction_band_eV": 5.78}, {"charges": "0/-1", "above_valence_band_eV": 6.39, "below_conduction_band_eV": 2.85}], "capture_of_a_carrier": {"charge_before": 1, "captures": "electron", "zero_phonon_line_eV": 5.78, "relaxation_energy_eV": 1.31, "mean_phonon_energy_meV": 92, "huang_rhys_factor": 14.3, "classical_barrier_to_nonradiative_capture_eV": 3.8, "emission_peak_if_radiative_eV": 4.47, "emission_width_at_300_K_eV": 0.84}}}}, "formation_energy_from_the_elements_in_mid_gap": {"about": "The guest comes from its element at 0 K, and any atom that it replaces returns to its own, so no compound limits their chemical potentials. The Fermi level is in the middle of HSE06's gap, and each method has its own lowest charge there. The elements have r²SCAN's structures and magnetic orders in each method, but for weak moments and moves worth under 0.05 eV, and any change that r²SCAN found in a larger supercell is added in each. Unless it's noted otherwise, the r²SCAN and rev-vdW-DF2 values are VASP's, shifted by our DFT code's difference from it on single points in r²SCAN. The HSE06 value comes from the same code and supercells as its levels, with no dispersion forces. The rev-vdW-DF2 value comes from single points in VASP on r²SCAN's structures and spins, at each charge within 0.5 eV of the lowest in r²SCAN. HSE06's and rev-vdW-DF2's formation energies haven't been checked against measurements. HSE06's value rests on elemental V, and a hybrid is poorly suited to a metal with partly filled d bands.", "r²SCAN": {"program": "VASP, shifted towards our DFT code", "charge": 0, "energy_eV": 1.96}, "HSE06": {"program": "our DFT code", "charge": 0, "energy_eV": 1.1, "by_charge_with_fermi_level_at_valence_band_top_eV": {"+2": -2.63, "+1": -1.63, "0": 1.1, "−1": 6.17}}, "rev-vdW-DF2": {"program": "VASP, shifted towards our DFT code", "charge": 0, "energy_eV": 2.61}, "agreement": {"on_the_sign": "they agree", "spread_eV": 1.51, "spread_as_percent_of_the_mean_size": 80}}, "explaining_quantities": {"about": "These are for the first supercell, and the charges that came out stable, except those whose energy is only an estimate. Each functional relaxes from the last one's structure, and stops once it's predicted to gain under 8 meV more (16 in r²SCAN, after its first step), so distances may be a few hundredths of an Å off its own minimum, or still the last one's. One k-point can split bonds that should be equal, by as much as 6% for a soft centre in a narrow gap, and so a splitting of that size doesn't show a real distortion. A guest's move off its site may be false too. Orbitals are Kohn–Sham ones at the supercell's one k-point, which misses the band edges, and count from that functional's own valence-band top with no correction for the cell's charge, so they aren't transition levels. The nearest atoms needn't all be bonded.", "host_band_edges_on_r²SCAN's_structure_with_the_mean_potentials_aligned": {"r²SCAN": {"valence_band_top_eV": 0.0, "conduction_band_bottom_eV": 6.2}, "HSE06": {"valence_band_top_eV": -0.86, "conduction_band_bottom_eV": 6.32}}, "host_static_permittivity_in_r²SCAN_principal_values": [8.0, 8.0, 8.0], "r²SCAN": {"moments_and_shares": "within VASP's atomic spheres", "nearest_atoms_of_the_replaced_atom_Å": {"O": [1.92, 1.92, 1.92, 1.92, 1.92, 1.92]}, "by_charge": {"+2": {"no_atom_moved_in_this_functional": true, "nearest_atoms_Å": {"O": [1.88, 1.88, 1.88, 1.88, 1.89, 1.89]}, "guest_off_its_site_Å": 0.0, "largest_move_of_a_host_atom_Å": 0.07, "the_cell's_moment_μB": 0, "highest_filled_orbital": {"eV": -0.1, "percent_on_the_guest": 0}, "lowest_empty_orbital": {"eV": 1.51, "percent_on_the_guest": 83}}, "+1": {"no_atom_moved_in_this_functional": true, "nearest_atoms_Å": {"O": [1.92, 1.92, 1.93, 1.93, 1.95, 1.95]}, "guest_off_its_site_Å": 0.0, "largest_move_of_a_host_atom_Å": 0.05, "the_cell's_moment_μB": 1, "moment_on_the_guest_μB": 0.97, "highest_filled_orbital": {"eV": 1.42, "percent_on_the_guest": 82}, "lowest_empty_orbital": {"eV": 2.34, "percent_on_the_guest": 84}}, "0": {"nearest_atoms_Å": {"O": [2.0, 2.0, 2.01, 2.01, 2.04, 2.04]}, "guest_off_its_site_Å": 0.0, "largest_move_of_a_host_atom_Å": 0.13, "the_cell's_moment_μB": 2, "moment_on_the_guest_μB": 1.83, "highest_filled_orbital": {"eV": 2.71, "percent_on_the_guest": 87}, "lowest_empty_orbital": {"eV": 3.71, "percent_on_the_guest": 91}}, "-1": {"nearest_atoms_Å": {"O": [2.11, 2.11, 2.11, 2.11, 2.11, 2.11]}, "guest_off_its_site_Å": 0.0, "largest_move_of_a_host_atom_Å": 0.21, "the_cell's_moment_μB": 3, "moment_on_the_guest_μB": 2.61, "highest_filled_orbital": {"eV": 4.48, "percent_on_the_guest": 92}, "lowest_empty_orbital": {"eV": 7.04, "percent_on_the_guest": 5}}}}, "HSE06": {"moments_and_shares": "Hirshfeld's and Voronoi's, in our DFT code", "nearest_atoms_of_the_replaced_atom_Å": {"O": [1.92, 1.92, 1.92, 1.92, 1.92, 1.92]}, "by_charge": {"+2": {"nearest_atoms_Å": {"O": [1.86, 1.86, 1.86, 1.87, 1.87, 1.87]}, "guest_off_its_site_Å": 0.0, "largest_move_of_a_host_atom_Å": 0.07, "the_cell's_moment_μB": 0, "highest_filled_orbital": {"eV": -0.11, "percent_on_the_guest": 0}, "lowest_empty_orbital": {"eV": 2.86, "percent_on_the_guest": 74}}, "+1": {"nearest_atoms_Å": {"O": [1.9, 1.9, 1.92, 1.92, 1.94, 1.94]}, "guest_off_its_site_Å": 0.0, "largest_move_of_a_host_atom_Å": 0.05, "the_cell's_moment_μB": 1, "moment_on_the_guest_μB": 0.92, "highest_filled_orbital": {"eV": 0.68, "percent_on_the_guest": 64}, "lowest_empty_orbital": {"eV": 4.0, "percent_on_the_guest": 77}}, "0": {"nearest_atoms_Å": {"O": [1.99, 1.99, 2.0, 2.0, 2.01, 2.01]}, "guest_off_its_site_Å": 0.0, "largest_move_of_a_host_atom_Å": 0.1, "the_cell's_moment_μB": 2, "moment_on_the_guest_μB": 1.77, "highest_filled_orbital": {"eV": 2.19, "percent_on_the_guest": 75}, "lowest_empty_orbital": {"eV": 5.65, "percent_on_the_guest": 81}}, "-1": {"nearest_atoms_Å": {"O": [2.09, 2.09, 2.09, 2.09, 2.1, 2.1]}, "guest_off_its_site_Å": 0.0, "largest_move_of_a_host_atom_Å": 0.19, "the_cell's_moment_μB": 3, "moment_on_the_guest_μB": 2.57, "highest_filled_orbital": {"eV": 4.27, "percent_on_the_guest": 82}, "lowest_empty_orbital": {"eV": 8.05, "percent_on_the_guest": 2}}}}, "DD-RSH-CAM": {"moments_and_shares": "Hirshfeld's and Voronoi's, in our DFT code", "nearest_atoms_of_the_replaced_atom_Å": {"O": [1.91, 1.91, 1.91, 1.91, 1.91, 1.91]}, "by_charge": {"+2": {"nearest_atoms_Å": {"O": [1.85, 1.85, 1.85, 1.85, 1.85, 1.85]}, "guest_off_its_site_Å": 0.0, "largest_move_of_a_host_atom_Å": 0.08, "the_cell's_moment_μB": 0, "highest_filled_orbital": {"eV": -0.12, "percent_on_the_guest": 0}, "lowest_empty_orbital": {"eV": 5.36, "percent_on_the_guest": 76}}, "+1": {"nearest_atoms_Å": {"O": [1.89, 1.89, 1.92, 1.92, 1.93, 1.93]}, "guest_off_its_site_Å": 0.0, "largest_move_of_a_host_atom_Å": 0.05, "the_cell's_moment_μB": 1, "moment_on_the_guest_μB": 0.94, "highest_filled_orbital": {"eV": -0.1, "percent_on_the_guest": 0}, "lowest_empty_orbital": {"eV": 6.66, "percent_on_the_guest": 77}}, "0": {"nearest_atoms_Å": {"O": [1.99, 1.99, 2.0, 2.0, 2.0, 2.0]}, "guest_off_its_site_Å": 0.0, "largest_move_of_a_host_atom_Å": 0.1, "the_cell's_moment_μB": 2, "moment_on_the_guest_μB": 1.8, "highest_filled_orbital": {"eV": 1.04, "percent_on_the_guest": 64}, "lowest_empty_orbital": {"eV": 8.76, "percent_on_the_guest": 79}}, "-1": {"nearest_atoms_Å": {"O": [2.09, 2.09, 2.09, 2.09, 2.1, 2.1]}, "guest_off_its_site_Å": 0.0, "largest_move_of_a_host_atom_Å": 0.2, "the_cell's_moment_μB": 3, "moment_on_the_guest_μB": 2.62, "highest_filled_orbital": {"eV": 3.77, "percent_on_the_guest": 83}, "lowest_empty_orbital": {"eV": 10.16, "percent_on_the_guest": 1}}}}}, "structure": {"host": {"relaxed_in": "r²SCAN", "relaxed_by": "our DFT code", "origin_choice": 2, "cell": {"a": 8.085}, "sites": [["Mg", "8a", 0.125, 0.125, 0.125], ["Al", "16d", 0.5, 0.5, 0.5], ["O", "32e", 0.2636, 0.2636, 0.2636]], "starting_structure": "a measured one from the Crystallography Open Database"}, "defect_in_r²SCAN": {"supercell_vectors_Å": [[-8.085, -4.042, 4.042], [-4.042, 4.042, 8.085], [-4.042, 8.085, -4.042]], "the_16_nearest_atoms_from_the_guest_by_charge_Å": {"+2": [["O", -1.88, -0.08, -0.08], ["O", -0.08, -0.08, -1.88], ["O", -0.08, -1.88, -0.09], ["O", 0.09, 0.08, 1.88], ["O", 0.09, 1.88, 0.09], ["O", 1.88, 0.09, 0.08], ["Al", -2.06, 0.02, -2.06], ["Al", 0.01, -2.06, -2.06], ["Al", -2.06, -2.06, 0.01], ["Al", 0.0, 2.06, 2.06], ["Al", 2.07, -0.01, 2.06], ["Al", 2.07, 2.06, -0.01], ["O", -1.87, -1.87, -1.87], ["O", 1.88, 1.87, 1.88], ["Mg", -1.04, 3.07, -1.04], ["Mg", 1.05, -3.06, 1.04]], "+1": [["O", -1.91, -0.11, -0.11], ["O", 1.91, 0.11, 0.11], ["O", -0.11, -0.11, -1.92], ["O", 0.11, 0.11, 1.92], ["O", 0.12, 1.95, 0.12], ["O", -0.12, -1.95, -0.12], ["Al", 0.0, 2.06, 2.05], ["Al", 0.0, -2.06, -2.05], ["Al", -2.04, -2.06, 0.0], ["Al", 2.05, 2.06, 0.0], ["Al", -2.05, 0.0, -2.06], ["Al", 2.05, 0.0, 2.06], ["O", -1.9, -1.9, -1.9], ["O", 1.9, 1.9, 1.9], ["Mg", -1.02, 3.05, -1.02], ["Mg", 1.02, -3.05, 1.02]], "0": [["O", 1.99, 0.14, 0.13], ["O", -1.99, -0.14, -0.13], ["O", 0.13, 0.14, 2.0], ["O", -0.13, -0.14, -2.0], ["O", 0.14, 2.03, 0.14], ["O", -0.14, -2.03, -0.14], ["Al", 2.04, 0.03, 2.04], ["Al", -2.04, -0.03, -2.04], ["Al", 0.02, 2.05, 2.04], ["Al", -0.02, -2.05, -2.04], ["Al", -2.04, -2.05, -0.02], ["Al", 2.04, 2.05, 0.02], ["O", -1.93, -1.94, -1.93], ["O", 1.93, 1.94, 1.93], ["Mg", -3.04, 1.02, 1.02], ["Mg", -1.02, -1.02, 3.04]], "-1": [["O", -2.09, -0.18, -0.18], ["O", -0.18, -0.18, -2.09], ["O", 0.18, 0.18, 2.09], ["O", 2.09, 0.18, 0.18], ["O", 0.18, 2.1, 0.18], ["O", -0.18, -2.1, -0.18], ["Al", -2.04, -0.04, -2.04], ["Al", 2.04, 0.04, 2.04], ["Al", -2.04, -2.04, -0.03], ["Al", 2.05, 2.04, 0.03], ["Al", 0.03, 2.04, 2.04], ["Al", -0.03, -2.04, -2.05], ["Mg", 1.0, 1.01, -3.02], ["Mg", -3.02, 1.01, 1.0], ["Mg", 3.02, -1.01, -1.0], ["Mg", -1.0, -1.01, 3.02]]}}}, "notes": {"on all the methods": ["Charges from +2 to −2 were calculated, in a supercell of 84 atoms whose images lie 9.9 Å apart. There, at one mean-value k-point, away from Γ, VASP relaxed 42 defect structures with PBEsol, and then, with r²SCAN, the best at each charge that the defect held. A relaxation stops, often at its first step in the second functional, once it is predicted to gain under 4 meV more in the first or 8 meV in the second (16 after its first step), and that gain is counted. One that runs out of steps may have up to 50 meV left. The size correction (after Kumagai and Oba) uses a static permittivity of 8.0. Of the structures in PBEsol, 16 began from random distortions, at charges of +2, +1, 0 and −1. Where PBEsol left other forms near the best there, the lowest few were relaxed in r²SCAN too. That stage found no clearly lower state that is counted.", "Only the nearest neighbours are listed, so longer bonds may be left out.", "Every value leaves out spin–orbit coupling, which in r²SCAN hardly changes the host's gap.", "The host was relaxed with its symmetry kept. On a coarser k-mesh that both codes took, VASP's gap with the supercell's PAW files differs from our DFT code's in HSE06 by −0.018 eV (−0.3%), and in DD-RSH-CAM by −0.079 eV (−0.9%). The conduction-band bottom is set by our DFT code's gap, so depths below it from VASP's cells would change by as much against VASP's own.", "DD-RSH-CAM's share of exact exchange comes from the electronic permittivity in r²SCAN, and wasn't made self-consistent. Fitted to the screening in the random-phase approximation on r²SCAN's bands, its inverse range is 1.50 Å⁻¹.", "The search can still miss a lower structure. In 91 settled defects of a random sample, twelve further random starting structures at each charge that they held lowered the least energy at some Fermi level by over 0.1 eV in 11, in r²SCAN's first supercell. The median of those falls was 0.4 eV (17% of the gap), and the largest 1.9 eV. Counting unstable charges too, 27 of 424 states fell by over 0.1 eV. This record's values include no such further random structures.", "To scale any error here, 0.1 eV is 1.4% of this crystal's gap in HSE06. The tests and other runs of ours that the methods' notes cite mostly used earlier builds of the programs."], "on r²SCAN": ["Aligned by the mean electrostatic potential, HSE06's valence-band top lies 0.86 eV below r²SCAN's, and its conduction-band bottom 0.11 eV above r²SCAN's, whose gap is 6.20 eV with the supercell's settings. Unless it is said below, a deep level stays put while those edges move, so its depth changes by that edge's shift.", "With r²SCAN, VASP also relaxed the states that are stable or nearly so in a larger supercell, of 182 atoms whose images lie 12.8 Å apart, and corrected them likewise. That changed their energies by −0.10 eV at +2, −0.02 eV at +1, −0.02 eV at 0 and −0.06 eV at −1. The results include those changes, while the structures and the relaxation that follows a capture are the first cell's. Any other charge takes the change of the nearest one that was repeated. Counting from the valence-band top, the first cell alone gave (+2/+1) at 1.52 eV; (+1/0) at 3.07 eV; (0/−1) at 5.18 eV.", "At a charge of +2, it has 6 O at 1.88 Å, where Al had 6 O at 1.92 Å. At a charge of +1, with one unpaired electron and 95% of the atoms' spin on one V, it has 6 O at 1.92 to 1.95 Å, where Al had 6 O at 1.92 Å. At a charge of 0, with two unpaired electrons and 97% of the atoms' spin on one V, it has 6 O at 2.00 to 2.04 Å, where Al had 6 O at 1.92 Å. At a charge of −1, with three unpaired electrons and 97% of the atoms' spin on one V, it has 6 O at 2.11 Å, where Al had 6 O at 1.92 Å.", "At a charge of +1 the defect can capture an electron from the conduction-band bottom, which frees 4.11 eV. The atoms then move, by 1.0 amu^½ Å in mass-weighted distance, and give 1.13 eV to phonons, so the emission peaks at 2.99 eV. Of that relaxation, 0.47 eV is the correction for the cell's size, mostly for the ions' polarisation beyond it. The motion and its forces are only those within the cell. By the forces that set off that motion, the phonons' mean energy is 88 meV, and so the Huang–Rhys factor is 13. That makes the band 0.74 eV wide at half its height in the cold, and 0.77 eV at 300 K. The two states' parabolas cross 2.0 eV up, which is the classical barrier to capture without light. Any error in HSE06's gap passes into these energies. Stiff modes rule the phonons' mean energy, so the Huang–Rhys factor is a lower bound. This isn't the light of a transition within V's own d or f shells, which wasn't calculated. In our tests of an earlier version of this method in GaN, emission peaks were 0.15 to 0.9 eV too low, or 4 to 26% of its gap.", "Where V has a partly filled d or f shell, its levels are less sure, since r²SCAN misplaces such a shell.", "No formation energy is given at a charge of −2, where the spin that lay lowest in PBEsol had some of its charge in a band, so that the one that was kept may be an excited state.", "O₂ is taken as no richer than at 1000 K and 1 bar, and all else is at 0 K. With the Fermi level less than 2.77 eV above the valence-band top, or less than 1.75 eV below the conduction-band bottom, its energy is below zero, so it would form until it had pushed the Fermi level back.", "HSE06 often makes so wide a gap too narrow, by a few tenths of an eV or, in the widest, by over 2 eV, so levels may lie further from one edge or both than is given, and one just inside the true gap may be missed. The edges' error also passes into the formation energies of charged states, and of those with a shallow or localised carrier.", "The chemical potentials rest on energies at 0 K in r²SCAN, by our DFT code, of the elements, the host and any competing phases, each relaxed within its symmetry and searched for lower magnetic states in small cells. Those phases were picked from lists of known and predicted crystals by earlier calculations and learned potentials' estimates, so one may have been missed. Unmeasured cells that seem to be only the host with a little of the guest weren't counted.", "The formation energy depends only on the difference between the two chemical potentials, and other pairs may give the same."], "on HSE06": ["Our DFT code then relaxed the perfect cell and six of the defect's structures in HSE06, on the same lattice. The perfect cell's atoms hardly moved. The valence-band top and the gap of 7.18 eV are HSE06's by our DFT code for the crystal's own cell, whose atoms were relaxed likewise, but on a k-mesh and with its symmetry kept. That hardly changed the gap.", "At each structure's end our DFT code searched for a lower electronic state, with the net spin free. The atoms were held in that search, so it can miss a state that is lower only once they have moved. At a charge of −2 it found a state 1.33 eV lower, with a net moment of 2.0 μB, which isn't counted, since a carrier is in a band or a wide orbital there, which gains too much by exchange with itself in so small a cell.", "With r²SCAN, VASP also relaxed the states that are stable or nearly so in a larger supercell, of 182 atoms whose images lie 12.8 Å apart, and corrected them likewise. That changed their energies by −0.10 eV at +2, −0.02 eV at +1, −0.02 eV at 0 and −0.06 eV at −1. HSE06 wasn't run in that cell, and its energies at those charges are given the same changes. Any other charge takes the change of the nearest one that was repeated.", "Counting from the valence-band top, the study from r²SCAN's energies, in the same gap, has (+2/+1) at 1.60 eV; (+1/0) at 3.07 eV; (0/−1) at 5.13 eV.", "At a charge of +2, it has 6 O at 1.87 Å, where Al had 6 O at 1.92 Å. At a charge of +1, with one unpaired electron and 91% of the atoms' spin on one V, it has 6 O at 1.90 to 1.94 Å, where Al had 6 O at 1.92 Å. At a charge of 0, with two unpaired electrons and 89% of the atoms' spin on one V, it has 6 O at 2.00 Å, where Al had 6 O at 1.92 Å. At a charge of −1, with three unpaired electrons and 86% of the atoms' spin on one V, it has 6 O at 2.09 Å, where Al had 6 O at 1.92 Å.", "The defect's own relaxation in HSE06 gained 0.03 eV at +2, 0.01 eV at +1, 0.02 eV at 0, 0.01 eV at −1 and 0.04 eV at −2.", "Of that relaxation, 0.47 eV is the correction for the cell's size, mostly for the ions' polarisation beyond it. The motion and its forces are only those within the cell. By the forces that set off that motion, the phonons' mean energy is 91 meV, and so the Huang–Rhys factor is 14. That makes the band 0.79 eV wide at half its height in the cold, and 0.81 eV at 300 K. The two states' parabolas cross 2.1 eV up, which is the classical barrier to capture without light. Any error in HSE06's gap passes into these energies. Stiff modes rule the phonons' mean energy, so the Huang–Rhys factor is a lower bound. This isn't the light of a transition within V's own d or f shells, which wasn't calculated. This hybrid's light, as it's calculated here, wasn't checked against measurement.", "Where V has a partly filled d or f shell, its levels are less sure, since its starting structures and spins come from semilocal functionals, and a hybrid too can misplace such a shell.", "HSE06 often makes so wide a gap too narrow, by a few tenths of an eV or, in the widest, by over 2 eV, so levels may lie further from one edge or both than is given, and one just inside the true gap may be missed."], "on DD-RSH-CAM": ["Our DFT code then relaxed the perfect cell and six of the defect's structures in DD-RSH-CAM, on the same lattice. The perfect cell's atoms moved by up to 0.01 Å, which gained 0.05 eV, and the defect's structures were given the same moves beforehand. The valence-band top and the gap of 9.24 eV are DD-RSH-CAM's by our DFT code for the crystal's own cell, whose atoms were relaxed likewise, but on a k-mesh and with its symmetry kept. That narrowed the gap by 0.02 eV. DD-RSH-CAM's share of exact exchange falls from 100% at short range to 34% at long range, which is the inverse of the crystal's electronic permittivity, and is half way between at 0.3 Å.", "At each structure's end our DFT code searched for a lower electronic state, with the net spin free. The atoms were held in that search, so it can miss a state that is lower only once they have moved. At a charge of −2 it found a state 1.77 eV lower, with a net moment of 2.0 μB, which isn't counted, since a carrier is in a band or a wide orbital there, which gains too much by exchange with itself in so small a cell.", "With r²SCAN, VASP also relaxed the states that are stable or nearly so in a larger supercell, of 182 atoms whose images lie 12.8 Å apart, and corrected them likewise. That changed their energies by −0.10 eV at +2, −0.02 eV at +1, −0.02 eV at 0 and −0.06 eV at −1. DD-RSH-CAM wasn't run in that cell, and its energies at those charges are given the same changes. Any other charge takes the change of the nearest one that was repeated.", "As the Fermi level rises through the gap, the defect's charge goes from +2 to +1, then 0, then −1. (+2/+1) lies 1.44 eV above the valence-band top and 7.79 eV below the conduction-band bottom. (+1/0) lies 3.45 eV above the valence-band top and 5.78 eV below the conduction-band bottom. (0/−1) lies 6.39 eV above the valence-band top and 2.85 eV below the conduction-band bottom.", "Counting from the valence-band top, the study from r²SCAN's energies, in HSE06's gap of 7.2 eV, has (+2/+1) at 1.60 eV; (+1/0) at 3.07 eV; (0/−1) at 5.13 eV. That puts (+2/+1) 5.58 eV, (+1/0) 4.11 eV and (0/−1) 2.05 eV below HSE06's conduction-band bottom.", "At a charge of +2, it has 6 O at 1.85 Å, where Al had 6 O at 1.91 Å. At a charge of +1, with one unpaired electron and 90% of the atoms' spin on one V, it has 6 O at 1.89 to 1.93 Å, where Al had 6 O at 1.91 Å. At a charge of 0, with two unpaired electrons and 90% of the atoms' spin on one V, it has 6 O at 2.00 Å, where Al had 6 O at 1.91 Å. At a charge of −1, with three unpaired electrons and 88% of the atoms' spin on one V, it has 6 O at 2.09 Å, where Al had 6 O at 1.91 Å.", "The defect's own relaxation in DD-RSH-CAM gained 0.10 eV at +2, 0.03 eV at +1, 0.02 eV at 0, 0.01 eV at −1 and 0.07 eV at −2.", "At a charge of +1 the defect can capture an electron from the conduction-band bottom, which frees 5.78 eV. The atoms then move, by 1.1 amu^½ Å in mass-weighted distance, and give 1.31 eV to phonons, so the emission peaks at 4.47 eV. Of that relaxation, 0.48 eV is the correction for the cell's size, mostly for the ions' polarisation beyond it. The motion and its forces are only those within the cell. By the forces that set off that motion, the phonons' mean energy is 92 meV, and so the Huang–Rhys factor is 14. That makes the band 0.82 eV wide at half its height in the cold, and 0.84 eV at 300 K. The two states' parabolas cross 3.8 eV up, which is the classical barrier to capture without light. Any error in DD-RSH-CAM's gap passes into these energies. Stiff modes rule the phonons' mean energy, so the Huang–Rhys factor is a lower bound. This isn't the light of a transition within V's own d or f shells, which wasn't calculated. This hybrid's light, as it's calculated here, wasn't checked against measurement.", "Where V has a partly filled d or f shell, its levels are less sure, since its starting structures and spins come from semilocal functionals, and a hybrid too can misplace such a shell.", "In our tests on oxides of Zn, Cd or main-group metals, DD-RSH-CAM's gap was usually wider than the measured one, in nine of them by 0.7 eV on average. So this gap may be too wide, and levels may lie nearer one edge or both than is given."]}, "run_times": ["HSE06 single point, with a search for lower states, in our DFT code, 2 runs (84 atoms): 163 to 1,553 s each on 8 vCPUs (AMD EPYC, Intel Xeon).", "HSE06 relaxation, with a search for lower states, in our DFT code, 7 runs (84 atoms): 75 to 1,807 s each on 8 vCPUs (AMD EPYC, Intel Xeon).", "HSE06 band edges of the host in our DFT code (14 atoms): 12 s on 16 vCPUs (AMD EPYC).", "HSE06 relaxation of the host's own cell in our DFT code (14 atoms): 20 s on 8 vCPUs (AMD EPYC).", "HSE06 band edges of the host in our DFT code (14 atoms): 80 s on 8 vCPUs (Intel Xeon).", "DD-RSH-CAM single point, with a search for lower states, in our DFT code, 2 runs (84 atoms): 335 to 2,021 s each on 8 vCPUs (AMD EPYC).", "DD-RSH-CAM relaxation, with a search for lower states, in our DFT code, 7 runs (84 atoms): 305 to 5,838 s each on 8 vCPUs (AMD EPYC, Intel Xeon).", "DD-RSH-CAM band edges of the host in our DFT code (14 atoms): 18 s on 16 vCPUs (AMD EPYC).", "DD-RSH-CAM relaxation of the host's own cell in our DFT code (14 atoms): 108 s on 8 vCPUs (Intel Xeon).", "DD-RSH-CAM band edges of the host in our DFT code (14 atoms): 52 s on 8 vCPUs (AMD EPYC).", "HSE06 single point of a reference in our DFT code, 2 runs (1 atoms): 11 to 21 s each on 8 vCPUs (AMD EPYC).", "r²SCAN single point, with a search for lower states, in our DFT code, 5 runs (84 atoms): 34 to 153 s each on 8 vCPUs (AMD EPYC, Intel Xeon).", "r²SCAN single point of a reference in our DFT code, 2 runs (1 atoms): 3 s each on 8 vCPUs (AMD EPYC).", "G₀W₀ of the host in our DFT code (14 atoms): 7 s on 16 vCPUs (AMD EPYC).", "G₀W₀ of a doped supercell in our DFT code (84 atoms): 66 s on 16 vCPUs (Intel Xeon)."]}